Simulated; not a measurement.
{"formula": "ZrOTe", "space_group": "P4/nmm", "property": "point defect", "of": {"defect": "O on Te's site"}, "method": {"name": "HSE06 supercell at one k-point, with the atoms held where r²SCAN+rVV10 left them after a search in PBEsol, and corrected for its size", "program": "VASP 6.6.1, with our DFT code for the band gap and the permittivities, and pydefect 0.10.1 for the correction"}, "notes": ["Charges from +2 to −2 were calculated, in a supercell of 48 atoms whose images lie 10.3 Å apart. There, at one mean-value k-point, away from Γ, VASP relaxed 15 defect structures with PBEsol, and then, with r²SCAN+rVV10, the best at each charge that the defect held. A relaxation stops, often at its first step in the second functional, once it is predicted to gain under 4 meV more in the first or 8 meV in the second, and that gain is counted. One that runs out of steps may have up to 50 meV left. The size correction (after Kumagai and Oba) uses a static permittivity of 11 to 24 by axis.", "An electron that might trap itself beside it wasn't sought. Only the nearest neighbours are listed, so longer bonds may be left out.", "The remaining notes are on the crystal's structure and ground state.", "With spin–orbit coupling a gap in r²SCAN+rVV10 is usually too narrow, so it needn't be nearer the real one than the gap without."], "caution": "The crystal's structure or ground state is in some doubt; see the notes after the results.", "structure": {"origin_choice": 2, "cell": {"a": 3.646, "c": 8.987}, "sites": [["Zr", "2c", 0.25, 0.25, 0.1334], ["O", "2a", 0.75, 0.25, 0], ["Te", "2c", 0.25, 0.25, 0.6818]], "relaxed_in": "r²SCAN+rVV10", "starting_structure": "a calculated one from the Alexandria database"}, "values": {"host_band_gap_eV": 1.29, "stable_charges": [0], "transition_levels": []}, "ground_state": {"method": "r²SCAN+rVV10", "program": "our DFT code", "energy_above_hull_meV_per_atom": 21, "magnetic_order": "none"}, "notes_on_the_results": {"notes": ["VASP then ran HSE06 on one of the defect's structures and on the perfect cell, with the atoms held. Those are the states that were stable in r²SCAN or might become so, and the hybrid hasn't tested any other charge. The valence-band top is the perfect cell's highest level, moved by r²SCAN's step from its k-point to the true top, and the gap of 1.3 eV is HSE06's by our DFT code. These values leave out spin–orbit coupling, which narrows the ground state's gap by 0.23 eV.", "The defect is neutral at every Fermi level, with no level found in the gap. No positive state was found to be stable in the gap. No negative state was found to be stable in the gap.", "Counting from the valence-band top, the study from r²SCAN+rVV10's energies, in the same gap, has no level in the gap.", "At a charge of 0, it has 2 Zr at 2.04 Å, 4 O at 2.48 to 3.29 Å and 3 Te at 3.19 to 3.68 Å, where Te had 4 Zr at 3.07 Å, 4 O at 3.39 Å and 4 Te at 3.65 Å (of which 2 Zr are now 3.35 Å away and 1 Te is now 4.16 Å away), and lies 1.1 Å off the site.", "The remaining notes are on the crystal's structure and ground state.", "At its size, the gap in r²SCAN+rVV10 is typically 20 to 40% too narrow, by our tests, and can be under half the real one."], "on_the_method": {"known_error": "This sort of defect wasn't checked systematically, but donors' levels deeper than 0.1 eV were 0.3 eV from measured ones on average, and anion vacancies' 0.5 eV."}}, "run_times": {"this_property": ["Our DFT code, r²SCAN single point, 2 runs (6 atoms): 6 s (100 k-points) and 6 s (294 k-points) on 4 vCPUs (AMD EPYC).", "Our DFT code, r²SCAN single point with band energies, 2 runs (6 atoms, 196 k-points): 7 s (bands at 17 k-points) and 11 s (bands at 123 k-points) on 4 vCPUs (AMD EPYC).", "Our DFT code, HSE06 single point with band energies (6 atoms, 128 k-points, bands at 2 k-points): 37 s on 16 vCPUs (Intel Xeon).", "Our DFT code, r²SCAN single point with band energies (6 atoms, 144 k-points, bands at 4 k-points): 7 s on 4 vCPUs (Intel Xeon).", "Our DFT code, r²SCAN DFPT Γ-point phonons, permittivity and Born charges with their ground state (6 atoms, 196 k-points, 1,176-point k-mesh for the density and further k-points of its own for the field's response): 56 s on 16 vCPUs (Intel Xeon).", "pydefect, finite-size charge corrections, 13 runs: 2 to 3 s each on 4 vCPUs, summing to 29 s.", "Its runs, timed or not, include those on the perfect crystal, and the semilocal search for the defect's structures."]}}